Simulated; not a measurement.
{"fragment": "NH2", "formula": "H2N", "covered_by": "PF3*, 3 in the cell, or 2.9 a nm²", "face": "Ru(0001)", "about": "Part of a network of reactions for the thermal atomic layer deposition of Ru on itself. The slab was cut from the crystal at rev-vdW-DF2's lattice (a = 2.711, c = 4.276 Å), and is 6.4 Å thick, with its lowest 50% of atoms held. In rev-vdW-DF2's tests of this slab with Cl, CO and an adatom, a finer k-mesh than the energies' moved an energy of adsorption by up to 0.01 eV (0.5%), a wider cell (where the site was the same) by 0.01 eV (0.6%), and more held layers by 0.07 eV (3.3%), where the percentages are of those energies' mean size.", "method": "Plane-wave PAW DFT in our DFT code. rev-vdW-DF2 made the structures and vibrations, from starts that learned potentials proposed, and r²SCAN+rVV10, optB88-vdW and RPBE are single points on those structures. optB88-vdW is close kin to rev-vdW-DF2, so their agreement shows little. RPBE has no dispersion, so it binds large fragments too weakly, to the slab and to each other. A star marks what is adsorbed. Energies are electronic, with no zero-point energy unless they say so. PET-MAD ran with D3 dispersion. The slab is Ru64, with its lowest 32 atoms held, in a cell of 1.02 nm² by 22.5 Å, with a dipole correction. Its k-mesh is 2×2 shifted for structures and 3×3 shifted for energies, which are extrapolated from a Gaussian smearing of 0.2 eV. Each energy had a search for lower electronic states. rev-vdW-DF2's also tested for a magnet, and the other methods have spin only where it found one. In a bond or a structure the slab's atoms are marked (s) and the layer's (l), and z is from the slab's highest atom under the layer alone. Atoms count as bonded within 1.22 times the sum of their covalent radii plus 0.1 Å, and hollows of different stacking aren't told apart. Wavenumbers are with the slab held still, so by the reduced mass the stretch of a bond to one of its atoms is too low, by up to about half where that atom is much the lighter. The layer is held still too, so the stretch of a heavy atom's bond to one of its light atoms can be several times too low. The layer's copies are spectators, and whatever the equation names is added to them. Every structure has that same count, which stay whole on the slab but are arranged anew, and its energy is taken against the layer alone, as its own search arranged it, which needn't be the lowest way. What is added can squeeze the spectators into the rest of a small cell, which can cost more than on a wide face at this coverage. Only a metal atom that is added, bare or in a complex, may bond to spectators, and not if one of its ligands is their like. Any other bond to one counts as another species, and so as another step. Whether such a layer would form, or last at a process's temperature, isn't tested here.", "the_layer_alone_in_rev-vdW-DF2": {"copies_by_their_bonds": {"P to 1 Ru": 3}}, "known_errors": ["Against 9 binding energies of H, O and small molecules on Ru, Rh and Ir, derived from measurements, the mean absolute error was 0.33 eV (29% of the mean size) in rev-vdW-DF2, 0.49 (43%) in r²SCAN+rVV10, 0.33 (29%) in optB88-vdW and 0.29 (25%) in RPBE. In rev-vdW-DF2, all of them were too strong. RPBE's error is mostly that of NH₃ and two alkanes, which it binds too weakly or not at all. In rev-vdW-DF2, 7 differences between them of over 0.2 eV (0.61 on average) were 25% off, and 100% had the right sign. So rev-vdW-DF2 missed our pass mark (0.2 eV and 25%, with differences under 50% off and 85% right in sign). Trends between faces are barely tested. No measured case had a halogen, a precursor or a large ligand, or was on Mo or a compound.", "That check is of clean faces. Among spectators only two values were checked, water's binding among O on Ru and CO's barrier to burning among O on Rh (with 0.44 of a layer, against the measured 0.5), and the mean absolute error was 0.18 eV (20% of the mean size) in rev-vdW-DF2, 0.33 (37%) in r²SCAN+rVV10, 0.18 (21%) in optB88-vdW and 0.27 (30%) in RPBE. These are too few for a pass.", "A lower arrangement may exist. A fragment that is no step's reactant has seldom had such a start.", "Of 161 random states and tops on covered faces, a search twice as long from another seed found one lower by over 0.1 eV for 29 (18%), by 1.12 eV at most, and only a higher one for 25. It found one for 1 of the 2 that had none.", "In 14 random cases with no spin in the narrower cells, VASP's r²SCAN+rVV10 gave the saddles' heights over their two ends within 0.008 eV of this program's on average (1.0% of their mean size), and 0.04 eV at worst."], "search": "The learned potential PET-MAD relaxed 72 starts, and then 32 changes to the lowest. Some were set aside, as it bonded to a spectator (1 start). Another learned potential relaxed the lowest again. DFT relaxed 5 of the proposed structures.", "reaction": "NH3(g) → NH2* + 0.5 H2(g)", "its_energy_eV": {"covered": {"rev-vdW-DF2": -0.82, "r²SCAN+rVV10": -0.87, "optB88-vdW": -0.82, "RPBE": -0.22, "range": "0.65 eV, 95% of their mean size (0.05 eV without RPBE)", "signs": "agree"}, "clean": {"rev-vdW-DF2": -0.75, "r²SCAN+rVV10": -0.81, "optB88-vdW": -0.73, "RPBE": -0.18}}, "rise_from_the_clean_face_eV": {"rev-vdW-DF2": -0.07, "r²SCAN+rVV10": -0.06, "optB88-vdW": -0.09, "RPBE": -0.03, "range": "0.06 eV, of values near zero (0.03 eV without RPBE)", "signs": "too near zero to tell"}, "in_rev-vdW-DF2": {"bonded": "N to 2 Ru", "bonded_on_the_clean_face": "N to 2 Ru", "bonds_to_the_slab_Å": {"N1–Ru(s)": [2.11, 2.12]}, "own_bonds_Å": {"N1–H2": 1.03, "N1–H3": 1.03}, "bader_charge_e": -0.29, "bader_charges_e": {"N1": -1.05, "H2": 0.38, "H3": 0.38}, "work_function_eV": {"the_layer_alone": 5.68, "with_it": 5.41}, "wavenumbers_cm-1": "161 293 480 623 647 723 1513 3326 3404", "to_the_nearest_spectators_Å": ["H2–F(l) 2.66", "H3–F(l) 2.73", "N1–P(l) 3.98"], "structure_Å": "N1 0.00 0.00 1.61; H2 0.00 -0.83 2.22; H3 -0.01 0.83 2.22; Ru(s) -1.31 0.03 -0.04; Ru(s) 1.30 0.05 -0.06; F(l) -0.84 -3.25 2.93; F(l) -0.82 3.33 2.94; P(l) 3.94 0.06 2.18"}, "run_times": ["a search for a fragment's layers with the learned potential PET-MAD (96 atoms): 1,696 s on 16 vCPUs (AMD EPYC).", "anneals by molecular dynamics, and relaxations with a learned potential, and not DFT (76 atoms): 89 s on one shared H100.", "relaxations with a learned potential, and not DFT, 2 runs (76 to 79 atoms): 1 to 2 s each on one shared H100.", "rev-vdW-DF2 relaxation of a slab in our DFT code, 9 runs (76 to 79 atoms): 66 to 374 s each on 16 vCPUs (AMD EPYC, Intel Xeon).", "rev-vdW-DF2 single point on a slab in our DFT code, with a search for lower electronic states, 3 runs (76 to 79 atoms): 54 to 481 s each on 16 vCPUs (AMD EPYC, Intel Xeon).", "a search for a fragment's poses with the learned potential PET-MAD (67 atoms): 60 s on 16 vCPUs (AMD EPYC).", "a search for a fragment's poses among spectators with the learned potential PET-MAD (79 atoms): 276 s on 16 vCPUs (AMD EPYC).", "r²SCAN+rVV10 single point on a slab in our DFT code, with a search for lower electronic states, 2 runs (76 to 79 atoms): 126 to 289 s each on 16 vCPUs (AMD EPYC, Intel Xeon).", "optB88-vdW single point on a slab in our DFT code, with a search for lower electronic states, 2 runs (76 to 79 atoms): 47 to 50 s each on 16 vCPUs (AMD EPYC).", "RPBE single point on a slab in our DFT code, with a search for lower electronic states, 2 runs (76 to 79 atoms): 32 to 47 s each on 16 vCPUs (AMD EPYC).", "rev-vdW-DF2 force constants of an adsorbate by finite differences in our DFT code (79 atoms): 313 s on 16 vCPUs (AMD EPYC)."]}